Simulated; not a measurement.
{"formula": "NbO(PO4)", "space_group": "P4/n", "property": "quasiparticle band gap", "method": {"name": "G₀W₀ from r²SCAN, without phonons or spin–orbit coupling, but for the values that name the coupling", "program": "dft", "known_error": "In our tests on 47 oxides of early transition metals, G₀W₀ from r²SCAN was nearly always too wide: by 0.3 eV on average against ten band gaps, and by 1.2 against 37 edges of absorption. With Ti, V or Cr that is probably partly because our basis is incomplete."}, "notes": ["For the gap with spin–orbit coupling, each band edge is moved as the coupling moves it in r²SCAN.", "Excitons absorb light below this gap: by some tens of meV in a covalent semiconductor, by up to several tenths of an eV in an oxide, and by 1 to 4 eV where molecular ions or separate groups, such as NO₂⁻ or VO₄³⁻, hold them.", "The DFT code gives the quasiparticle levels, and our own scripts extrapolate them in plane waves and k-points and interpolate them onto a denser mesh of k-points.", "Coordinates of k are in the reciprocal axes of the conventional cell."], "caution": "Some of these results are doubtful; see the notes after them.", "values": {"band_gap_eV": 5.71, "gap_type": "indirect", "valence_top_at": "R", "conduction_bottom_at": "M", "least_direct_gap_eV": 5.95, "least_direct_gap_at": "near k = (0.3, 0, 0.5)", "numerical_error_eV": 0.08, "quasiparticle_weight_at_valence_top": 0.77, "quasiparticle_weight_at_conduction_bottom": 0.79, "gap_between_the_same_states_in_r²SCAN_eV": 3.83, "gap_between_the_same_states_with_bare_exchange_eV": 14.8, "band_gap_with_spin_orbit_eV": 5.71, "least_direct_gap_with_spin_orbit_eV": 5.96}, "structure": {"origin_choice": 2, "cell": {"a": 6.419, "c": 4.103}, "sites": [["Nb", "2c", 0.25, 0.25, 0.2813], ["P", "2a", 0.25, 0.75, 0], ["O", "2c", 0.25, 0.25, 0.7098], ["O", "8g", 0.0561, 0.7302, 0.786]], "relaxed_in": "r²SCAN", "starting_structure": "a measured one from the Crystallography Open Database"}, "ground_state": {"method": "r²SCAN", "program": "dft", "energy_above_hull_meV_per_atom": 0, "band_gap_eV": 3.82, "magnetic_order": "none"}, "notes_on_the_results": {"notes": ["In r²SCAN the valence-band top is at Γ, where G₀W₀'s band is too near its own top to tell which is higher.", "On 32 k-points, with the screening and the empty bands cut off at 100 eV, G₀W₀'s gap is an unconverged 5.46 eV. Extrapolating the mesh, from 16 and 32 points, changes that by 0.00 eV. Extrapolating the basis, by runs with harder PAW files and cutoffs of up to 260 eV on a coarser mesh, and by a remainder that is fitted to higher cutoffs in small cells, changes it by +0.25 eV. The numerical error is about ±0.08 eV, mostly from the basis.", "Spin–orbit coupling changes r²SCAN's gap by under 0.02 eV."]}, "run_times": {"this_property": ["G₀W₀@r²SCAN quasiparticle energies with their ground state, 6 runs (14 atoms): from 7 s (2 k-points, 432 bands, 100 eV screening cutoff) to 77 s (2 k-points, 1,658 bands, 260 eV screening cutoff) on 4 vCPUs (Intel Xeon), summing to 3.5 min.", "r²SCAN single point with band energies, 2 runs (14 atoms, 54 k-points): 4 s (bands at 1 k-point) and 7 s (bands at 5 k-points) on 4 vCPUs (Intel Xeon).", "r²SCAN+SOC single point with band energies (14 atoms, 54 k-points, with a search for the band edges over many further k-points): 11 s on 16 vCPUs (Intel Xeon).", "Together these used 18 vCPU-minutes."]}}